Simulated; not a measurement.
{"what": "the Si 2p and C 1s XPS lines at a defect", "defect": "a vacancy of O", "place": "2.2 Å into the amorphous SiO₂ from interface 2, 4H-SiC(11-20) under SiO₂", "stack": "SiO₂ on 4H-SiC(11-20)", "series": ["XPS lines: the O vacancy in a stack of SiO₂ on 4H-SiC(11-20), by its depth at interface 2, 4H-SiC(11-20) under SiO₂"], "model": "The clean cell has 247 atoms and is 10.7 × 10.1 Å in the plane. It repeats 15 Å of 4H-SiC and 11 Å of amorphous SiO₂, with no vacuum. In the plane the 4H-SiC has r²SCAN's lattice constant (a = 3.078 Å). The film is one small, fully bonded network of about 2.2 g/cm³, which stands in for the glass. Interface 1 has seven Si–O, four C–Si and three C–O bonds to the film. Interface 2 has seven Si–O, five C–Si and two C–O bonds to the film. The cell is one of 48 networks that were annealed by switching bonds under a model of springs, with four H atoms on chosen sorts of site. The learned potential PET-MAD relaxed the lowest, and r²SCAN chose among eight for a low energy, a clean gap, a small field in the channel and a usual density. The cell was aged until 47 anneals and pushes with PET-MAD proposed nothing that r²SCAN put 0.01 eV lower. r²SCAN then relaxed its atoms and its period. A real interface has many local structures, and this is only one.", "method": "XPS binding energies by ΔSCF in VASP 6.6.1, with plane waves to 420 eV and PAW potentials, in the screened hybrid HSE06, the meta-GGA r²SCAN and the GGA PBEsol, each self-consistent. A binding energy is the total energy with one core electron taken from one atom, less the ground state's, with the atoms held. The valence electrons relax about the hole. The hole is spherical and has no spin, and the other core electrons are frozen, so there are no multiplets, spin–orbit splittings, satellites or widths. The structures were relaxed beforehand in our DFT code's HSE06. The runs have the one k-point (¼, ¼, ¼). The electron leaves the cell, and the hole's periodic images are removed by this study's own solution of Komsa and Pasquarello's model, with the layers' calculated optical permittivities. That leaves a lone hole at its nearest interface, with the thick layer on each side going on for ever, and with any layer of under 8.5 Å between them as it is. No layer has free carriers. The defect has the lowest form that a search found near its site, from starts that were built by rule or proposed by learned potentials. It's named as it was built, and its bonds show what it became. Only a few of the added and near atoms have a hole. Most near ones were picked for a bond to an added atom or for the largest change of their potential in our DFT code, so they aren't typical. Each charge has the spin that a search for lower electronic states found in our DFT code, and keeps it with the hole. Of the charges that stayed at the defect, those given are up to three that HSE06 has lowest as the Fermi level crosses the gap of 4H-SiC, with the one at its top, and the neutral one of a bare O vacancy. None under −4 was tried, and those over +4 only for some impurities and added protons. The defect's own images are removed by that model too, with static permittivities, and its cell is lined up with the clean stack at the far atoms. The PAW files are C, H, O and Si_GW. VASP's warning from BRMIX comes once, as a charged cell's run starts from neutral atoms' densities, and is harmless there. Where mixing didn't settle, a run went on by direct minimisation, and any error from FEXCP is that first try's.", "known_errors": "Against measurements, this study's HSE06 values (r²SCAN's at metals) were off on average by 0.32 eV (28.4%) in 55 shifts of atoms at interfaces or defects (with the right sign in 50 of the 51 of 0.3 eV or more), 0.33 eV (12.1%) in 16 shifts between layers (with the right sign in 16 of the 16 of 0.3 eV or more) and 0.42 eV (42% of a typical shift of 1 eV) in 38 lines counted from another element's or from a metal's Fermi level. Our marks are 25% with nine right signs in ten for each of the first two groups, and 0.5 eV for the third. By those, the first misses. Without GeO₂'s values, whose miss led us to change Ge's PAW file, the first group was 0.29 eV (26.6%) off, and the first misses. 49 more measured values have no calculated one. A measured peak's assignment to a bonding is itself often inferred, and some were measured on another shell, as Ga's and Ge's 3d. Of the shifts in the first two groups, Si's 36 were 0.20 eV (10.8%) off. As a test of the frozen core, HSE06's shifts between gas molecules were set against all-electron ΔSCF in PySCF: Si 2p was, on average over 5 shifts, 0.26 eV (12%) too large; C 1s was, on average over 6 shifts, 0.09 eV (2%) off, mostly too large. In r²SCAN, a cell of twice the area moved six shifts in three clean stacks by up to 0.04 eV (4% of a shift of 1 eV), and a 4 × 4 mesh of k-points by up to 0.01. A shift between two layers includes this model's interface dipole. Its error can only be judged from the band offsets, which have the functional's own error too. Over this study's defects the size checks average 0.02, 0.03 and 0.07 eV at charges 0, ±1 and ±2 (about 9, 3 and 6% of the initial-state changes), though far-reaching forms have none. At ±3 and ±4, where few have one, the correction for the defect's images averages 0.4 eV (25%). No higher charge has one, so those are the least sure. ", "conventions": "A shift is positive where the binding energy is higher, and counts from a layer's mean line in the clean stack: Si 2p and C 1s from that of the 4H-SiC. A mean line is that of the layer's regular inner atoms, with their mean initial state and the mean screening of up to three of them. A shift's initial-state part is that of the core's Kohn–Sham level in the ground state, and its final-state part is the rest, which comes from how the hole is screened. Each binding energy is calculated as a difference from the same line in a gas, and put on an absolute scale by the measured Si 2p at 107.3 eV in SiH₄ (as given in Ozaki, arXiv:1607.05544, 2016) and C 1s at 290.91 eV in CH₄ (as given in Huang, J. Chem. Theory Comput., 20, 7990, 2024). A shift uses no measured value. The valence edge of 4H-SiC is its bulk's, at the layer's middle in the clean stack, in each functional's own bands, and a crystal's includes spin–orbit coupling. Its distance from this cell's last filled level is our DFT code's, with r²SCAN's for PBEsol. A measurement from the Fermi level is higher by that level's height over the edge. An IAO charge is an atom's charge in our DFT code's intrinsic atomic orbitals, in HSE06, without the hole. Atoms keep their numbers in the clean stack. A depth counts from the plane that divides two layers, which an interface's own atoms can lie on either side of. Both interfaces are 4H-SiC(11-20) under SiO₂. Added atoms follow the last. A change is an atom's binding energy with the defect, less its own in the clean stack. Places in Å count from the defect's centre, with z across the layers. A size check is what a cell of twice the area, relaxed again, would add to a line's initial-state part, going by the potential at that atom in our DFT code's HSE06. The values don't include it.", "mean_lines_of_the_clean_stack": [{"line": "Si 2p", "layer": "4H-SiC", "inner_atoms": 48, "of_which_a_hole_counts_in_the_mean": 1, "shift_eV": "the zero", "Si 2p binding energy from the valence edge of 4H-SiC, eV": {"HSE06": 99.23, "r²SCAN": 99.61, "PBEsol": 99.81}, "standard_deviation_of_their_initial_state_shifts_in_PBEsol_eV": 0.04, "slope_of_the_layer's_initial_state_shifts_along_z_in_PBEsol_eV_per_nm": -0.04, "part of the line that is screening by the other layers, in the continuum model, eV": 0.04}, {"line": "C 1s", "layer": "4H-SiC", "inner_atoms": 48, "of_which_a_hole_counts_in_the_mean": 1, "shift_eV": "the zero", "C 1s binding energy from the valence edge of 4H-SiC, eV": {"HSE06": 281.5, "r²SCAN": 281.83, "PBEsol": 282.27}, "standard_deviation_of_their_initial_state_shifts_in_PBEsol_eV": 0.05, "slope_of_the_layer's_initial_state_shifts_along_z_in_PBEsol_eV_per_nm": -0.04, "part of the line that is screening by the other layers, in the continuum model, eV": 0.04}, {"line": "Si 2p", "layer": "amorphous SiO₂", "inner_atoms": 14, "of_which_a_hole_counts_in_the_mean": 3, "shift_eV": {"HSE06": 2.46, "r²SCAN": 2.53, "PBEsol": 2.36}, "Si 2p binding energy from the valence edge of 4H-SiC, eV": {"HSE06": 101.69, "r²SCAN": 102.14, "PBEsol": 102.17}, "standard_deviation_of_their_initial_state_shifts_in_PBEsol_eV": 0.17, "slope_of_the_layer's_initial_state_shifts_along_z_in_PBEsol_eV_per_nm": -0.17, "part of the line that is screening by the other layers, in the continuum model, eV": -0.17}], "the_same_atoms_in_the_clean_stack": [{"atom": "Si188", "place": "3.3 Å into the amorphous SiO₂ from interface 2", "bonds_angstrom": {"O237": 1.607, "O244": 1.609, "O232": 1.612, "O234": 1.623}, "iao_charge": 1.85, "Si 2p shift, eV": {"HSE06": 2.41, "r²SCAN": 2.49, "PBEsol": 2.3}, "parts_of_PBEsol's_shift_eV": {"initial_state": 0.85, "final_state": 1.45}}, {"atom": "Si175", "place": "0.7 Å into the amorphous SiO₂ from interface 2", "bonds_angstrom": {"O234": 1.609, "O235": 1.621, "O199": 1.65, "C12": 1.88}, "iao_charge": 1.66, "Si 2p shift, eV": {"HSE06": 1.58, "r²SCAN": 1.62, "PBEsol": 1.48}, "parts_of_PBEsol's_shift_eV": {"initial_state": 0.7, "final_state": 0.78}}, {"atom": "C12", "place": "0.8 Å into the 4H-SiC from interface 2", "bonds_angstrom": {"Si5": 1.848, "Si11": 1.874, "Si31": 1.88, "Si175": 1.88}, "iao_charge": -1.16, "C 1s shift, eV": {"HSE06": 0.16, "r²SCAN": 0.16, "PBEsol": 0.16}, "parts_of_PBEsol's_shift_eV": {"initial_state": -0.13, "final_state": 0.29}}], "with_the_defect": [{"charge": "0", "net_spin_moment_mu_B": 0, "Fermi levels at which our DFT code's HSE06 has it lowest of the charges that stayed at the defect, in eV over the valence edge of 4H-SiC where that layer comes nearest, in a gap of 3.13 eV": [0.0, 3.13], "place": "2.2 Å into the amorphous SiO₂ from interface 2", "new_bonds_angstrom": {"Si175–Si188": 2.52}, "atoms_with_a_hole": [{"atom": "Si188", "which": "1.4 Å from the defect's centre", "place": "3.1 Å into the amorphous SiO₂ from interface 2", "bonds_angstrom": {"O244": 1.622, "O237": 1.629, "O232": 1.635, "Si175": 2.524}, "iao_charge": 1.44, "Si 2p shift, eV": {"HSE06": 1.79, "r²SCAN": 1.81, "PBEsol": 1.7}, "parts_of_PBEsol's_shift_eV": {"initial_state": 0.95, "final_state": 0.75}, "change_eV": {"HSE06": -0.62, "r²SCAN": -0.67, "PBEsol": -0.6}, "parts_of_PBEsol's_change_eV": {"initial_state": 0.1, "final_state": -0.7}, "size_check_eV": 0.0}, {"atom": "Si175", "which": "1.5 Å from the defect's centre", "place": "0.9 Å into the amorphous SiO₂ from interface 2", "bonds_angstrom": {"O235": 1.635, "O199": 1.681, "C12": 1.936, "Si188": 2.524}, "iao_charge": 1.15, "Si 2p shift, eV": {"HSE06": 1.17, "r²SCAN": 1.15, "PBEsol": 1.1}, "parts_of_PBEsol's_shift_eV": {"initial_state": 0.77, "final_state": 0.33}, "change_eV": {"HSE06": -0.41, "r²SCAN": -0.47, "PBEsol": -0.39}, "parts_of_PBEsol's_change_eV": {"initial_state": 0.07, "final_state": -0.46}, "size_check_eV": 0.01}, {"atom": "C12", "which": "2.9 Å from the defect's centre", "place": "0.7 Å into the 4H-SiC from interface 2", "bonds_angstrom": {"Si5": 1.849, "Si11": 1.872, "Si31": 1.894, "Si175": 1.936}, "iao_charge": -1.12, "C 1s shift, eV": {"HSE06": 0.14, "r²SCAN": 0.14, "PBEsol": 0.14}, "parts_of_PBEsol's_shift_eV": {"initial_state": -0.02, "final_state": 0.16}, "change_eV": {"HSE06": -0.01, "r²SCAN": -0.02, "PBEsol": -0.02}, "parts_of_PBEsol's_change_eV": {"initial_state": 0.11, "final_state": -0.13}, "size_check_eV": 0.01}], "near_atoms_angstrom": {"Si188": [-1.0, 0.14, -0.93], "Si175": [0.08, 0.66, 1.29], "O237": [-0.18, 0.29, -2.32], "O232": [-1.81, -1.26, -1.2], "O235": [-1.02, 1.84, 1.55], "O244": [-2.15, 1.28, -0.78], "O199": [1.44, 1.63, 1.49], "C12": [0.32, -0.48, 2.84], "O226": [-2.7, -0.88, 1.5], "O239": [-0.78, -2.66, 1.71], "O202": [2.98, -0.55, 1.7], "Si5": [2.11, -0.03, 3.0], "Si11": [0.22, -2.35, 2.94], "Si180": [-2.39, -2.5, 1.54], "Si178": [-2.93, 2.47, -0.01], "C6": [2.0, 1.81, 2.84], "Si172": [-0.18, 0.95, -3.8]}, "PBEsol's initial-state changes of the near atoms' lines, with no hole, eV": {"Si188 2p": 0.1, "Si175 2p": 0.07, "O237 1s": 0.12, "O232 1s": 0.1, "O235 1s": -0.02, "O244 1s": 0.02, "O199 1s": 0.03, "C12 1s": 0.11, "O226 1s": 0.07, "O239 1s": 0.05, "O202 1s": 0.0, "Si5 2p": 0.0, "Si11 2p": -0.02, "Si180 2p": 0.03, "Si178 2p": -0.07, "C6 1s": 0.08, "Si172 2p": 0.13}}], "agreement_of_the_functionals_on_the_changes": {"margin": 0.1, "all methods": {"on_each_atom's_sign": {"agree": 2, "disagree": 0, "too_close_to_tell": 1}, "on_each_pair's_order": {"agree": 3, "disagree": 0}}, "r²SCAN against HSE06": {"on_each_atom's_sign": {"agree": 2, "disagree": 0, "too_close_to_tell": 1}, "on_each_pair's_order": {"agree": 3, "disagree": 0}, "mean_difference": -0.04, "mean_absolute_difference_as_percent_of_the_mean_size": 11.5, "mean_absolute_difference_in_changes_between_atoms_as_percent_of_their_mean_size": 8.2}, "PBEsol against HSE06": {"on_each_atom's_sign": {"agree": 2, "disagree": 0, "too_close_to_tell": 1}, "on_each_pair's_order": {"agree": 3, "disagree": 0}, "mean_difference": 0.01, "mean_absolute_difference_as_percent_of_the_mean_size": 4.8, "mean_absolute_difference_in_changes_between_atoms_as_percent_of_their_mean_size": 4.9}}, "median minutes for one hole on 32 CPUs, with each functional starting from the last one's orbitals": {"PBEsol": 2.6, "r²SCAN": 3.2, "HSE06": 14.4}, "run_times": ["single points of the ground state in VASP, in PBEsol, then r²SCAN, then HSE06, 2 runs (246 to 247 atoms): 1,082 to 1,713 s each on 32 vCPUs (AMD EPYC).", "single points with a core hole in VASP, in PBEsol, then r²SCAN, then HSE06, 11 runs (246 to 247 atoms): 813 to 1,498 s each on 32 vCPUs (AMD EPYC)."]}